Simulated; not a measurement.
{"formula": "CuP15", "space_group": "P-1", "property": "surface energy and band edges", "of": {"face": "(1 -1 0)", "termination": "2 P, with P at 0.10 Å beneath it as cut"}, "method": {"name": "r²SCAN+rVV10 on a slab, with HSE06 for the band edges that are marked so", "program": "dft", "known_error": "In our tests on ten faces, ionisation energies were on average 0.4 eV off in HSE06 and 0.8 in r²SCAN, and up to 1.1 and 1.7 too low (MgO), and seven faces' affinities 0.3 and 0.4 eV off on average, and up to 0.9 and 1.2; the surface energy is untested."}, "notes": ["Layers, chains or molecules can stay where the learned potential left them, with forces under the limit, so the outer atoms' moves are unsure.", "The cut breaks 2.0 Cu–P (2.35 Å) bonds per nm², for the two new faces together.", "The slab is bare and stoichiometric. A learned potential (PET-OMat) chose its cut and starting positions, from which r²SCAN+rVV10 relaxed it, with its middle held. A reconstruction may have been missed.", "The remaining notes are on the crystal's structure and ground state.", "The gap in r²SCAN+rVV10 is typically 20 to 30% too narrow, by our tests."], "structure": {"cell": {"a": 6.981, "b": 8.866, "c": 10.96, "alpha": 101.86, "beta": 97.26, "gamma": 105.4}, "sites": [["Cu", "2i", 0.129, 0.2741, 0.4928], ["P", "2i", 0.0593, 0.4493, 0.2167], ["P", "2i", 0.0404, 0.8353, 0.3623], ["P", "2i", 0.1047, 0.658, 0.6455], ["P", "2i", 0.111, 0.2277, 0.841], ["P", "2i", 0.161, 0.837, 0.0756], ["P", "2i", 0.1881, 0.0902, 0.1617], ["P", "2i", 0.1862, 0.4904, 0.8987], ["P", "2i", 0.2466, 0.6822, 0.3429], ["P", "2i", 0.2557, 0.0893, 0.3668], ["P", "2i", 0.2947, 0.8848, 0.7806], ["P", "2i", 0.3278, 0.5299, 0.6034], ["P", "2i", 0.4063, 0.7825, 0.205], ["P", "2i", 0.4457, 0.5481, 0.8], ["P", "2i", 0.4755, 0.1925, 0.1055], ["P", "2i", 0.4592, 0.9913, 0.6473]], "relaxed_in": "r²SCAN+rVV10", "starting_structure": "a guess, made by putting other elements into another crystal's structure, and relaxing or resizing it with learned potentials", "slab": {"atoms": 96, "thickness_A": 18.4, "surface_cell": {"a": 9.72, "b": 10.96, "gamma": 106.2}}}, "values": {"surface_energy_J_per_m2": 0.23, "ionisation_energy_eV": 5.31, "electron_affinity_eV": 4.01, "ionisation_energy_hse06_eV": 5.56, "electron_affinity_hse06_eV": 3.77, "gap_at_face_eV": 1.29, "tensile_surface_stress_averaged_over_directions_N_per_m": -0.3, "outer_atoms_move_out_from_slab_middle_A": {"P": 0.07}}, "ground_state": {"method": "r²SCAN+rVV10", "program": "dft", "energy_above_hull_meV_per_atom": 30, "magnetic_order": "none"}, "notes_on_the_results": {"notes": ["Another cut of this face gives 0.2 J/m²."]}, "run_times": {"this_property": ["The learned potential PET-OMat, first guess at the structure, which DFT may not use (32 atoms): 13 s on 4 vCPUs (AMD EPYC).", "The learned potential PET-OMat, screening and relaxations of candidate slabs, 3 runs (at most 128 atoms): from 82 s (1 face) to 11 min (14 faces) on 16 vCPUs, summing to 15 min.", "r²SCAN+rVV10 relaxation in a fixed cell, 9 runs (cell with vacuum): from 29 s (32 atoms, 6 k-points, 8 steps) to 1.7 min (96 atoms, 4 k-points, 9 steps) on 16 vCPUs (Intel Xeon), summing to 9.4 min.", "r²SCAN+rVV10 single point, 16 runs: from 9 s (32 atoms, 3×3×3 k-mesh) to 97 s (128 atoms, 6 k-points, cell with vacuum) on 16 vCPUs (Intel Xeon), summing to 8.7 min.", "r²SCAN+rVV10 single point with band energies, 6 runs: from 8 s (32 atoms, 18 k-points, bands at 1 k-point) to 3.1 min (128 atoms, 6 k-points, bands at 14 k-points, cell with vacuum) on 16 vCPUs (Intel Xeon), summing to 8.5 min.", "HSE06 single point with band energies (32 atoms, 16 k-points, bands at 8 k-points): 53 s on 32 vCPUs (AMD EPYC).", "HSE06 single point, 4 runs (cell with vacuum): from 38 s (32 atoms, 4 k-points) to 3.1 min (64 atoms, 4 k-points) on 16 vCPUs (Intel Xeon), summing to 7.9 min.", "Together these used 14 vCPU-hours.", "These runs were for 5 cuts of its faces together."]}}